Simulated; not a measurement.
{"formula": "Na2MnScSe4", "space_group": "P2/m", "property": "band gap", "method": {"name": "HSE06, without phonons or spin–orbit coupling", "program": "dft", "known_error": "In our tests HSE06 and r²SCAN disagreed on which magnets are half-metals, as on Co₂MnSi and Co₂FeSi, and we have no test of one spin's gap against measurement."}, "notes": ["HSE06 exaggerates a metal's splitting of the spins, and can make a half-metal of one that really has no such gap, or no moments.", "The calculation keeps the crystal's symmetry, so it could miss a gap that needs orbitals or charges to order, or atoms to pair.", "The remaining notes are on the crystal's structure and ground state.", "Without a U, r²SCAN can turn an insulating sulfide or selenide with moments into a metal, as r²SCAN did GaV₄S₈ in our tests, though most such metals had no gap in HSE06 either.", "r²SCAN can give a metal moments that are too large, or that the real one lacks, and can choose the wrong order."], "values": {"band_gap_eV": 0.0, "gap_of_one_spin_eV": 2.43}, "structure": {"cell": {"a": 6.648, "b": 3.884, "c": 7.23, "beta": 107.66}, "sites": [["Na", "1a", 0, 0, 0], ["Na", "1e", 0.5, 0.5, 0], ["Mn", "1f", 0, 0.5, 0.5], ["Sc", "1g", 0.5, 0, 0.5], ["Se", "2m", 0.2326, 0, 0.7136], ["Se", "2n", 0.2517, 0.5, 0.2853]], "relaxed_in": "r²SCAN", "starting_structure": "a calculated one from the Alexandria database"}, "ground_state": {"method": "r²SCAN", "program": "dft", "energy_above_hull_meV_per_atom": 17, "band_gap_eV": 0.0, "magnetic_order": "ferromagnetic"}, "notes_on_the_results": {"notes": ["The valence and conduction bands overlap, by at least 0.60 eV.", "It is a half-metal in HSE06: the minority spin has a gap of 2.43 eV, with the Fermi level about 0.4 eV above the gap's lower edge.", "In r²SCAN it is a half-metal too."]}, "run_times": {"this_property": ["HSE06 single point with band energies, 2 runs (8 atoms, 96 k-points, bands at 14 k-points, spin-polarised): 65 s to 3.4 min each on 16 vCPUs (Intel Xeon).", "PBEsol+U single point, 2 runs (8 atoms, 18 k-points, spin-polarised): 8 to 12 s each on 4 vCPUs (Intel Xeon).", "PBEsol+U search for the lowest filling of the orbitals (8 atoms, 18 k-points, spin-polarised, light settings): 7 s on 4 vCPUs (Intel Xeon).", "Together these used 74 vCPU-minutes."]}}